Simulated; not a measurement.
{"material": "amorphous Y₀.₈Sr₀.₂O₁.₀₂N₀.₂₅ on GaN", "family": "amorphous insulators on GaN and silicon carbide", "design": {"channel": "GaN", "host": "Y", "guest": "Sr", "share": 0.2, "nitrogen": 0.2}, "what": "one periodic stack of amorphous Y₀.₈Sr₀.₂O₁.₀₂N₀.₂₅ and GaN(0001), with two interfaces", "formula": "Ga120Sr9Y37H18N133O54", "method": "Quenched from the melt with the learned potential PET-MAD, and partly relaxed in r²SCAN with the channel's inner planes held. The barriers use this stack's line-up, HSE06 edges for the channel, and dielectric-dependent PBE0 edges for the vibrating glass. The channel is two mirrored halves, whose backs are capped with hydrogen and face each other across a gap.", "check_against_measurements": {"summary": "Barriers for holes were compared with 18 photoemission values from three groups, mostly of simple oxides on GaN. A change of insulator within one group's values was 0.63 eV off, against 1.03 eV for predicting no change, but among the metal oxides alone it was hardly better than predicting no change. Barriers for electrons failed the same check (1.6 eV off, no better than no change), and oxynitrides, the interface's own dipole and the other properties are unchecked.", "properties": {"barrier for holes": {"bar": "missed, with an error in a change of 0.63 eV, where 0.5 was allowed and predicting no change gives 1.03", "least_change_taken_as_resolved": "0.65 eV"}}, "failed": {"barrier for electrons": "an error in a change of 1.63 eV, against a bar of 0.50 and 1.60 for predicting no change"}}, "known_limit": "Against 12 measured cases on GaN and SiC, ten of this method's conduction edges were within about 0.8 eV, as often high as low. MgO's was about 3 eV too low, and that of an oxide of Al and Ti 1.5 eV too high. So a change in the barrier for electrons between insulators was no better than predicting none.", "caveats": ["By our own rule, a cell is partly crystallised if its cations' strongest Bragg peak is over half a perfect crystal's. Glassy ones have 0.15 to 0.4 of it, and some lie between.", "The hybrid's gaps of these glasses can miss those of real films by about 2 eV either way. Silica's is 9.9 eV against a measured 8.9 (Afanas'ev and Stesmans, 2000), and MgO's barriers on GaN are 2.3 eV for holes and 0.1 for electrons, against a measured 1.2 and 2.8 (Supardan and colleagues, 2019)."], "quench_ps": 13.8, "partly_crystallised": false, "strongest_bragg_peak_of_the_cations": 0.487, "barriers_ev": {"electrons": 0.624, "holes": -0.184}, "r2scan_gap_at_one_k_point_ev": 1.421, "largest_force_left_ev_angstrom": 0.441, "structure_from_learned_potential": {"lattice_angstrom": [[9.567, 5.524, 0.0], [-9.567, 5.524, 0.0], [0.0, 0.0, 48.217]], "sites_fractional": [["Ga", 0.9957, 0.4959, 0.5731], ["Ga", 0.1627, 0.827, 0.5836], ["Ga", 0.0075, 0.0051, 0.5831], ["Ga", 0.1606, 0.3399, 0.5844], ["Ga", 0.3377, 0.6674, 0.5824], ["Ga", 0.3326, 0.1659, 0.5869], ["Ga", 0.4941, 0.4911, 0.582], ["Ga", 0.6662, 0.8312, 0.5732], ["Ga", 0.4975, 0.0039, 0.582], ["Ga", 0.6759, 0.341, 0.5846], ["Ga", 0.8293, 0.6773, 0.586], ["Ga", 0.825, 0.1562, 0.583], ["N", 0.1688, 0.6643, 0.5687], ["N", 0.3268, 0.9963, 0.5699], ["N", 0.1706, 0.1752, 0.5703], ["N", 0.3321, 0.5, 0.5687], ["N", 0.5006, 0.8373, 0.568], ["N", 0.5018, 0.3281, 0.57], ["N", 0.6604, 0.6605, 0.5679], ["N", 0.8369, 0.9977, 0.568], ["N", 0.6662, 0.168, 0.5691], ["N", 0.8354, 0.5129, 0.5684], ["N", 0.0003, 0.8344, 0.5699], ["N", 0.9885, 0.324, 0.5674], ["Ga", 0.169, 0.669, 0.5274], ["Ga", 0.3319, 0.0006, 0.5291], ["Ga", 0.1687, 0.1684, 0.5295], ["Ga", 0.333, 0.4994, 0.5285], ["Ga", 0.4982, 0.8342, 0.5271], ["Ga", 0.4995, 0.331, 0.5293], ["Ga", 0.666, 0.6632, 0.5272], ["Ga", 0.8365, 0.0021, 0.5272], ["Ga", 0.667, 0.1676, 0.5287], ["Ga", 0.8305, 0.5014, 0.5277], ["Ga", 0.9997, 0.8331, 0.5291], ["Ga", 0.9993, 0.3299, 0.5271], ["N", 0.0, 0.5, 0.5148], ["N", 0.1667, 0.8333, 0.5148], ["N", 0.0, 0.0, 0.5148], ["N", 0.1667, 0.3333, 0.5148], ["N", 0.3333, 0.6667, 0.5148], ["N", 0.3333, 0.1667, 0.5148], ["N", 0.5, 0.5, 0.5148], ["N", 0.6667, 0.8333, 0.5148], ["N", 0.5, 0.0, 0.5148], ["N", 0.6667, 0.3333, 0.5148], ["N", 0.8333, 0.6667, 0.5148], ["N", 0.8333, 0.1667, 0.5148], ["Ga", 0.0, 0.5, 0.4742], ["Ga", 0.1667, 0.8333, 0.4742], ["Ga", 0.0, 0.0, 0.4742], ["Ga", 0.1667, 0.3333, 0.4742], ["Ga", 0.3333, 0.6667, 0.4742], ["Ga", 0.3333, 0.1667, 0.4742], ["Ga", 0.5, 0.5, 0.4742], ["Ga", 0.6667, 0.8333, 0.4742], ["Ga", 0.5, 0.0, 0.4742], ["Ga", 0.6667, 0.3333, 0.4742], ["Ga", 0.8333, 0.6667, 0.4742], ["Ga", 0.8333, 0.1667, 0.4742], ["N", 0.1667, 0.6667, 0.4609], ["N", 0.3333, 1.0, 0.4609], ["N", 0.1667, 0.1667, 0.4609], ["N", 0.3333, 0.5, 0.4609], ["N", 0.5, 0.8333, 0.4609], ["N", 0.5, 0.3333, 0.4609], ["N", 0.6667, 0.6667, 0.4609], ["N", 0.8333, 1.0, 0.4609], ["N", 0.6667, 0.1667, 0.4609], ["N", 0.8333, 0.5, 0.4609], ["N", 0.0, 0.8333, 0.4609], ["N", 1.0, 0.3333, 0.4609], ["Ga", 0.1667, 0.6667, 0.4203], ["Ga", 0.3333, 1.0, 0.4203], ["Ga", 0.1667, 0.1667, 0.4203], ["Ga", 0.3333, 0.5, 0.4203], ["Ga", 0.5, 0.8333, 0.4203], ["Ga", 0.5, 0.3333, 0.4203], ["Ga", 0.6667, 0.6667, 0.4203], ["Ga", 0.8333, 1.0, 0.4203], ["Ga", 0.6667, 0.1667, 0.4203], ["Ga", 0.8333, 0.5, 0.4203], ["Ga", 0.0, 0.8333, 0.4203], ["Ga", 1.0, 0.3333, 0.4203], ["N", 0.0, 0.5, 0.407], ["N", 0.1667, 0.8333, 0.407], ["N", 0.0, 0.0, 0.407], ["N", 0.1667, 0.3333, 0.407], ["N", 0.3333, 0.6667, 0.407], ["N", 0.3333, 0.1667, 0.407], ["N", 0.5, 0.5, 0.407], ["N", 0.6667, 0.8333, 0.407], ["N", 0.5, 0.0, 0.407], ["N", 0.6667, 0.3333, 0.407], ["N", 0.8333, 0.6667, 0.407], ["N", 0.8333, 0.1667, 0.407], ["Ga", 0.0, 0.5, 0.3664], ["Ga", 0.1667, 0.8333, 0.3664], ["Ga", 0.0, 0.0, 0.3664], ["Ga", 0.1667, 0.3333, 0.3664], ["Ga", 0.3333, 0.6667, 0.3664], ["Ga", 0.3333, 0.1667, 0.3664], ["Ga", 0.5, 0.5, 0.3664], ["Ga", 0.6667, 0.8333, 0.3664], ["Ga", 0.5, 0.0, 0.3664], ["Ga", 0.6667, 0.3333, 0.3664], ["Ga", 0.8333, 0.6667, 0.3664], ["Ga", 0.8333, 0.1667, 0.3664], ["N", 0.1667, 0.6667, 0.3532], ["N", 0.3333, 1.0, 0.3532], ["N", 0.1667, 0.1667, 0.3532], ["N", 0.3333, 0.5, 0.3532], ["N", 0.5, 0.8333, 0.3532], ["N", 0.5, 0.3333, 0.3532], ["N", 0.6667, 0.6667, 0.3532], ["N", 0.8333, 1.0, 0.3532], ["N", 0.6667, 0.1667, 0.3532], ["N", 0.8333, 0.5, 0.3532], ["N", 0.0, 0.8333, 0.3532], ["N", 1.0, 0.3333, 0.3532], ["H", 0.3333, 1.0, 0.332], ["H", 0.1667, 0.1667, 0.332], ["H", 0.3333, 0.5, 0.332], ["H", 0.5, 0.8333, 0.332], ["H", 0.6667, 0.6667, 0.332], ["H", 0.6667, 0.1667, 0.332], ["H", 0.8333, 0.5, 0.332], ["H", 0.0, 0.8333, 0.332], ["H", 1.0, 0.3333, 0.332], ["Ga", 0.9946, 0.5123, 0.9987], ["Ga", 0.1743, 0.8406, 0.0056], ["Ga", 0.9941, 0.9928, 0.9978], ["Ga", 0.1658, 0.3357, 0.0084], ["Ga", 0.3313, 0.662, 0.0002], ["Ga", 0.3308, 0.1799, 0.998], ["Ga", 0.5196, 0.5126, 0.9993], ["Ga", 0.6752, 0.8422, 0.9983], ["Ga", 0.4849, 0.9874, 0.9998], ["Ga", 0.6583, 0.3212, 0.9976], ["Ga", 0.8505, 0.6548, 0.0006], ["Ga", 0.8445, 0.1804, 0.9964], ["N", 0.1689, 0.67, 0.0138], ["N", 0.333, 0.0141, 0.0143], ["N", 0.1594, 0.1633, 0.013], ["N", 0.342, 0.4997, 0.013], ["N", 0.4987, 0.8282, 0.013], ["N", 0.5011, 0.3365, 0.0121], ["N", 0.6854, 0.6761, 0.013], ["N", 0.8404, 0.0111, 0.0125], ["N", 0.662, 0.1567, 0.0107], ["N", 0.8211, 0.4816, 0.0153], ["N", 0.0033, 0.8337, 0.0138], ["N", 0.0051, 0.3491, 0.0141], ["Ga", 0.1665, 0.6654, 0.0546], ["Ga", 0.335, 0.0032, 0.0547], ["Ga", 0.1657, 0.1634, 0.0543], ["Ga", 0.337, 0.5021, 0.0546], ["Ga", 0.5009, 0.8332, 0.0535], ["Ga", 0.5012, 0.334, 0.0531], ["Ga", 0.6697, 0.6687, 0.0534], ["Ga", 0.8343, 0.0019, 0.0529], ["Ga", 0.6667, 0.1658, 0.0524], ["Ga", 0.831, 0.4972, 0.0547], ["Ga", 0.9988, 0.8335, 0.0546], ["Ga", 0.9975, 0.3345, 0.0546], ["N", 0.0, 0.5, 0.0671], ["N", 0.1667, 0.8333, 0.0671], ["N", 0.0, 0.0, 0.0671], ["N", 0.1667, 0.3333, 0.0671], ["N", 0.3333, 0.6667, 0.0671], ["N", 0.3333, 0.1667, 0.0671], ["N", 0.5, 0.5, 0.0671], ["N", 0.6667, 0.8333, 0.0671], ["N", 0.5, 0.0, 0.0671], ["N", 0.6667, 0.3333, 0.0671], ["N", 0.8333, 0.6667, 0.0671], ["N", 0.8333, 0.1667, 0.0671], ["Ga", 0.0, 0.5, 0.1077], ["Ga", 0.1667, 0.8333, 0.1077], ["Ga", 0.0, 0.0, 0.1077], ["Ga", 0.1667, 0.3333, 0.1077], ["Ga", 0.3333, 0.6667, 0.1077], ["Ga", 0.3333, 0.1667, 0.1077], ["Ga", 0.5, 0.5, 0.1077], ["Ga", 0.6667, 0.8333, 0.1077], ["Ga", 0.5, 0.0, 0.1077], ["Ga", 0.6667, 0.3333, 0.1077], ["Ga", 0.8333, 0.6667, 0.1077], ["Ga", 0.8333, 0.1667, 0.1077], ["N", 0.1667, 0.6667, 0.121], ["N", 0.3333, 1.0, 0.121], ["N", 0.1667, 0.1667, 0.121], ["N", 0.3333, 0.5, 0.121], ["N", 0.5, 0.8333, 0.121], ["N", 0.5, 0.3333, 0.121], ["N", 0.6667, 0.6667, 0.121], ["N", 0.8333, 1.0, 0.121], ["N", 0.6667, 0.1667, 0.121], ["N", 0.8333, 0.5, 0.121], ["N", 0.0, 0.8333, 0.121], ["N", 1.0, 0.3333, 0.121], ["Ga", 0.1667, 0.6667, 0.1616], ["Ga", 0.3333, 1.0, 0.1616], ["Ga", 0.1667, 0.1667, 0.1616], ["Ga", 0.3333, 0.5, 0.1616], ["Ga", 0.5, 0.8333, 0.1616], ["Ga", 0.5, 0.3333, 0.1616], ["Ga", 0.6667, 0.6667, 0.1616], ["Ga", 0.8333, 1.0, 0.1616], ["Ga", 0.6667, 0.1667, 0.1616], ["Ga", 0.8333, 0.5, 0.1616], ["Ga", 0.0, 0.8333, 0.1616], ["Ga", 1.0, 0.3333, 0.1616], ["N", 0.0, 0.5, 0.1749], ["N", 0.1667, 0.8333, 0.1749], ["N", 0.0, 0.0, 0.1749], ["N", 0.1667, 0.3333, 0.1749], ["N", 0.3333, 0.6667, 0.1749], ["N", 0.3333, 0.1667, 0.1749], ["N", 0.5, 0.5, 0.1749], ["N", 0.6667, 0.8333, 0.1749], ["N", 0.5, 0.0, 0.1749], ["N", 0.6667, 0.3333, 0.1749], ["N", 0.8333, 0.6667, 0.1749], ["N", 0.8333, 0.1667, 0.1749], ["Ga", 0.0, 0.5, 0.2155], ["Ga", 0.1667, 0.8333, 0.2155], ["Ga", 0.0, 0.0, 0.2155], ["Ga", 0.1667, 0.3333, 0.2155], ["Ga", 0.3333, 0.6667, 0.2155], ["Ga", 0.3333, 0.1667, 0.2155], ["Ga", 0.5, 0.5, 0.2155], ["Ga", 0.6667, 0.8333, 0.2155], ["Ga", 0.5, 0.0, 0.2155], ["Ga", 0.6667, 0.3333, 0.2155], ["Ga", 0.8333, 0.6667, 0.2155], ["Ga", 0.8333, 0.1667, 0.2155], ["N", 0.1667, 0.6667, 0.2287], ["N", 0.3333, 1.0, 0.2287], ["N", 0.1667, 0.1667, 0.2287], ["N", 0.3333, 0.5, 0.2287], ["N", 0.5, 0.8333, 0.2287], ["N", 0.5, 0.3333, 0.2287], ["N", 0.6667, 0.6667, 0.2287], ["N", 0.8333, 1.0, 0.2287], ["N", 0.6667, 0.1667, 0.2287], ["N", 0.8333, 0.5, 0.2287], ["N", 0.0, 0.8333, 0.2287], ["N", 1.0, 0.3333, 0.2287], ["H", 0.3333, 1.0, 0.2499], ["H", 0.1667, 0.1667, 0.2499], ["H", 0.3333, 0.5, 0.2499], ["H", 0.5, 0.8333, 0.2499], ["H", 0.6667, 0.6667, 0.2499], ["H", 0.6667, 0.1667, 0.2499], ["H", 0.8333, 0.5, 0.2499], ["H", 0.0, 0.8333, 0.2499], ["H", 1.0, 0.3333, 0.2499], ["O", 0.4954, 0.0075, 0.6202], ["N", 0.521, 0.4302, 0.8474], ["O", 0.3282, 0.1503, 0.6247], ["O", 0.375, 0.698, 0.62], ["O", 0.1207, 0.8458, 0.9097], ["N", 0.399, 0.816, 0.9085], ["Y", 0.668, 0.5112, 0.6447], ["Y", 0.8614, 0.4066, 0.9376], ["N", 0.1282, 0.3814, 0.6206], ["Y", 0.3463, 0.8442, 0.6459], ["O", 0.646, 0.8432, 0.7314], ["N", 0.6919, 0.856, 0.9601], ["Y", 0.3095, 0.9985, 0.7343], ["O", 0.335, 0.902, 0.7879], ["N", 0.9493, 0.6103, 0.9668], ["N", 0.9014, 0.5933, 0.6791], ["O", 0.9898, 0.9539, 0.9595], ["Y", 0.8519, 0.0512, 0.9354], ["O", 0.9722, 0.9673, 0.8117], ["Y", 0.0713, 0.5026, 0.8237], ["Y", 0.7578, 0.8469, 0.823], ["O", 0.661, 0.4794, 0.7364], ["O", 0.0966, 0.5227, 0.7316], ["Sr", 0.1654, 0.3738, 0.9374], ["Y", 0.3988, 0.4928, 0.8177], ["Y", 0.2281, 0.6915, 0.763], ["O", 0.5716, 0.5518, 0.9619], ["Y", 0.7072, 0.4926, 0.8223], ["O", 0.7429, 0.2319, 0.7292], ["N", 0.4085, 0.1477, 0.9083], ["Sr", 0.021, 0.9718, 0.718], ["O", 0.312, 0.2224, 0.9609], ["O", 0.568, 0.2927, 0.6736], ["Y", 0.3682, 0.1277, 0.7993], ["O", 0.726, 0.5338, 0.9126], ["O", 0.3437, 0.3226, 0.7873], ["N", 0.7375, 0.3747, 0.6217], ["O", 0.8733, 0.2647, 0.6688], ["O", 0.5668, 0.9187, 0.671], ["Y", 0.6714, 0.1763, 0.6433], ["Y", 0.6199, 0.9234, 0.8815], ["Sr", 0.0673, 0.1724, 0.7799], ["O", 0.7973, 0.0953, 0.6205], ["Y", 0.0403, 0.8385, 0.7839], ["O", 0.0298, 0.6209, 0.7901], ["Y", 0.1782, 0.0545, 0.9291], ["O", 0.883, 0.8286, 0.7573], ["Sr", 0.7949, 0.0798, 0.704], ["O", 0.5164, 0.722, 0.8514], ["N", 0.9076, 0.2492, 0.9598], ["O", 0.292, 0.6167, 0.963], ["O", 0.806, 0.032, 0.853], ["O", 0.1872, 0.0405, 0.7679], ["Y", 0.0063, 0.8444, 0.6461], ["Y", 0.6064, 0.6033, 0.8789], ["O", 0.2102, 0.9188, 0.6793], ["Y", 0.2904, 0.9139, 0.8768], ["Y", 0.7465, 0.1688, 0.8278], ["O", 0.6389, 0.9585, 0.8045], ["Y", 0.4723, 0.7332, 0.7022], ["O", 0.1118, 0.7965, 0.74], ["Y", 0.0071, 0.1856, 0.6442], ["O", 0.2026, 0.4242, 0.846], ["N", 0.2785, 0.0704, 0.8454], ["O", 0.2101, 0.7106, 0.8526], ["O", 0.4836, 0.4746, 0.6202], ["Sr", 0.5887, 0.0104, 0.7582], ["O", 0.795, 0.6887, 0.8485], ["Y", 0.5006, 0.3724, 0.9324], ["O", 0.2561, 0.6321, 0.6765], ["Y", 0.6751, 0.6806, 0.7512], ["O", 0.0287, 0.1932, 0.7307], ["N", 0.4112, 0.5134, 0.9093], ["O", 0.217, 0.3041, 0.6713], ["Y", 0.3342, 0.1805, 0.6677], ["O", 0.5133, 0.009, 0.8554], ["Sr", 0.9883, 0.4954, 0.64], ["O", 0.3804, 0.9249, 0.9663], ["O", 0.7094, 0.8017, 0.9071], ["O", 0.8662, 0.4409, 0.8435], ["O", 0.0606, 0.1394, 0.9111], ["O", 0.6346, 0.2933, 0.9581], ["Y", 0.2768, 0.5841, 0.8816], ["O", 0.6304, 0.6303, 0.7963], ["Y", 0.3338, 0.508, 0.6436], ["Y", 0.4808, 0.2204, 0.8617], ["Y", 0.1868, 0.7195, 0.9381], ["O", 0.7057, 0.0953, 0.9123], ["O", 0.3765, 0.8338, 0.7299], ["Y", 0.6997, 0.8448, 0.6461], ["O", 0.1433, 0.7841, 0.6221], ["Y", 0.5181, 0.0643, 0.9334], ["O", 0.8908, 0.9524, 0.6726], ["O", 0.0213, 0.0187, 0.6213], ["O", 0.4765, 0.1664, 0.758], ["O", 0.3855, 0.5103, 0.728], ["N", 0.8018, 0.7178, 0.6236], ["Y", 0.7402, 0.3932, 0.7029], ["O", 0.3001, 0.1725, 0.7143], ["N", 0.0763, 0.5236, 0.9133], ["O", 0.9355, 0.2904, 0.8011], ["O", 0.5597, 0.6506, 0.6679], ["Sr", 0.9472, 0.6287, 0.8783], ["Y", 0.4186, 0.8301, 0.8219], ["Y", 0.433, 0.3366, 0.7439], ["O", 0.5981, 0.2463, 0.8179], ["Y", 0.4896, 0.7041, 0.9379], ["O", 0.302, 0.6217, 0.7997], ["Y", 0.7905, 0.7246, 0.9424], ["Sr", 0.0785, 0.133, 0.8565], ["Y", 0.107, 0.6883, 0.7008], ["Y", 0.1727, 0.388, 0.7108], ["Sr", 0.8892, 0.3991, 0.7616]]}, "structure_after_r2scan": {"lattice_angstrom": [[9.567, 5.524, 0.0], [-9.567, 5.524, 0.0], [0.0, 0.0, 48.217]], "sites_fractional": [["Ga", 0.9981, 0.4949, 0.5748], ["Ga", 0.1626, 0.8278, 0.5835], ["Ga", 0.0076, 0.0062, 0.5826], ["Ga", 0.1601, 0.3416, 0.5843], ["Ga", 0.3397, 0.67, 0.5819], ["Ga", 0.3323, 0.1669, 0.5873], ["Ga", 0.4937, 0.492, 0.5819], ["Ga", 0.6671, 0.8317, 0.5736], ["Ga", 0.4984, 0.0054, 0.582], ["Ga", 0.6761, 0.3412, 0.5852], ["Ga", 0.8292, 0.6771, 0.5859], ["Ga", 0.8239, 0.1556, 0.5826], ["N", 0.1693, 0.6651, 0.5688], ["N", 0.3269, 0.9977, 0.57], ["N", 0.1714, 0.1766, 0.5702], ["N", 0.3322, 0.5014, 0.5686], ["N", 0.5025, 0.8397, 0.5677], ["N", 0.5018, 0.3286, 0.5702], ["N", 0.6604, 0.6607, 0.5677], ["N", 0.8371, 0.998, 0.5677], ["N", 0.6664, 0.1692, 0.5689], ["N", 0.8375, 0.5123, 0.5689], ["N", 0.0006, 0.8352, 0.5697], ["N", 0.9878, 0.323, 0.567], ["Ga", 0.1685, 0.6685, 0.5277], ["Ga", 0.3318, 0.0008, 0.5293], ["Ga", 0.1691, 0.169, 0.5296], ["Ga", 0.333, 0.4995, 0.5285], ["Ga", 0.4986, 0.8347, 0.5271], ["Ga", 0.4995, 0.3309, 0.5296], ["Ga", 0.6659, 0.6632, 0.5274], ["Ga", 0.8364, 0.0021, 0.5272], ["Ga", 0.6669, 0.1679, 0.5287], ["Ga", 0.8314, 0.5015, 0.5283], ["Ga", 0.9997, 0.8332, 0.5291], ["Ga", 0.999, 0.3302, 0.5272], ["N", 0.0, 0.5, 0.5148], ["N", 0.1667, 0.8333, 0.5148], ["N", 0.0, 0.0, 0.5148], ["N", 0.1667, 0.3333, 0.5148], ["N", 0.3333, 0.6667, 0.5148], ["N", 0.3333, 0.1667, 0.5148], ["N", 0.5, 0.5, 0.5148], ["N", 0.6667, 0.8333, 0.5148], ["N", 0.5, 0.0, 0.5148], ["N", 0.6667, 0.3333, 0.5148], ["N", 0.8333, 0.6667, 0.5148], ["N", 0.8333, 0.1667, 0.5148], ["Ga", 0.0, 0.5, 0.4742], ["Ga", 0.1667, 0.8333, 0.4742], ["Ga", 0.0, 0.0, 0.4742], ["Ga", 0.1667, 0.3333, 0.4742], ["Ga", 0.3333, 0.6667, 0.4742], ["Ga", 0.3333, 0.1667, 0.4742], ["Ga", 0.5, 0.5, 0.4742], ["Ga", 0.6667, 0.8333, 0.4742], ["Ga", 0.5, 0.0, 0.4742], ["Ga", 0.6667, 0.3333, 0.4742], ["Ga", 0.8333, 0.6667, 0.4742], ["Ga", 0.8333, 0.1667, 0.4742], ["N", 0.1667, 0.6667, 0.4609], ["N", 0.3333, 1.0, 0.4609], ["N", 0.1667, 0.1667, 0.4609], ["N", 0.3333, 0.5, 0.4609], ["N", 0.5, 0.8333, 0.4609], ["N", 0.5, 0.3333, 0.4609], ["N", 0.6667, 0.6667, 0.4609], ["N", 0.8333, 1.0, 0.4609], ["N", 0.6667, 0.1667, 0.4609], ["N", 0.8333, 0.5, 0.4609], ["N", 0.0, 0.8333, 0.4609], ["N", 1.0, 0.3333, 0.4609], ["Ga", 0.1667, 0.6667, 0.4203], ["Ga", 0.3333, 1.0, 0.4203], ["Ga", 0.1667, 0.1667, 0.4203], ["Ga", 0.3333, 0.5, 0.4203], ["Ga", 0.5, 0.8333, 0.4203], ["Ga", 0.5, 0.3333, 0.4203], ["Ga", 0.6667, 0.6667, 0.4203], ["Ga", 0.8333, 1.0, 0.4203], ["Ga", 0.6667, 0.1667, 0.4203], ["Ga", 0.8333, 0.5, 0.4203], ["Ga", 0.0, 0.8333, 0.4203], ["Ga", 1.0, 0.3333, 0.4203], ["N", 0.0, 0.5, 0.407], ["N", 0.1667, 0.8333, 0.407], ["N", 0.0, 0.0, 0.407], ["N", 0.1667, 0.3333, 0.407], ["N", 0.3333, 0.6667, 0.407], ["N", 0.3333, 0.1667, 0.407], ["N", 0.5, 0.5, 0.407], ["N", 0.6667, 0.8333, 0.407], ["N", 0.5, 0.0, 0.407], ["N", 0.6667, 0.3333, 0.407], ["N", 0.8333, 0.6667, 0.407], ["N", 0.8333, 0.1667, 0.407], ["Ga", 0.0, 0.5, 0.3664], ["Ga", 0.1667, 0.8333, 0.3664], ["Ga", 0.0, 0.0, 0.3664], ["Ga", 0.1667, 0.3333, 0.3664], ["Ga", 0.3333, 0.6667, 0.3664], ["Ga", 0.3333, 0.1667, 0.3664], ["Ga", 0.5, 0.5, 0.3664], ["Ga", 0.6667, 0.8333, 0.3664], ["Ga", 0.5, 0.0, 0.3664], ["Ga", 0.6667, 0.3333, 0.3664], ["Ga", 0.8333, 0.6667, 0.3664], ["Ga", 0.8333, 0.1667, 0.3664], ["N", 0.1667, 0.6667, 0.3532], ["N", 0.3333, 1.0, 0.3532], ["N", 0.1667, 0.1667, 0.3532], ["N", 0.3333, 0.5, 0.3532], ["N", 0.5, 0.8333, 0.3532], ["N", 0.5, 0.3333, 0.3532], ["N", 0.6667, 0.6667, 0.3532], ["N", 0.8333, 1.0, 0.3532], ["N", 0.6667, 0.1667, 0.3532], ["N", 0.8333, 0.5, 0.3532], ["N", 0.0, 0.8333, 0.3532], ["N", 1.0, 0.3333, 0.3532], ["H", 0.3333, 1.0, 0.332], ["H", 0.1667, 0.1667, 0.332], ["H", 0.3333, 0.5, 0.332], ["H", 0.5, 0.8333, 0.332], ["H", 0.6667, 0.6667, 0.332], ["H", 0.6667, 0.1667, 0.332], ["H", 0.8333, 0.5, 0.332], ["H", 0.0, 0.8333, 0.332], ["H", 1.0, 0.3333, 0.332], ["Ga", 0.9943, 0.5118, 0.9986], ["Ga", 0.1846, 0.8431, 0.0011], ["Ga", 0.993, 0.9878, 0.9976], ["Ga", 0.1655, 0.3342, 0.0079], ["Ga", 0.3276, 0.6577, 0.9999], ["Ga", 0.3294, 0.1769, 0.9982], ["Ga", 0.5187, 0.5095, 0.9991], ["Ga", 0.673, 0.8389, 0.9976], ["Ga", 0.4807, 0.9867, 0.0012], ["Ga", 0.6572, 0.3191, 0.9978], ["Ga", 0.8531, 0.6541, 0.0002], ["Ga", 0.843, 0.1759, 0.9961], ["N", 0.1685, 0.6693, 0.0135], ["N", 0.3343, 0.0156, 0.0152], ["N", 0.1579, 0.1612, 0.0129], ["N", 0.342, 0.498, 0.0132], ["N", 0.4955, 0.8266, 0.0125], ["N", 0.5001, 0.3345, 0.0122], ["N", 0.6849, 0.6739, 0.0126], ["N", 0.8387, 0.0066, 0.0123], ["N", 0.6615, 0.1547, 0.011], ["N", 0.8204, 0.4803, 0.0154], ["N", 0.0093, 0.832, 0.0128], ["N", 0.0038, 0.3466, 0.0136], ["Ga", 0.1664, 0.6665, 0.0539], ["Ga", 0.3336, 0.0024, 0.0548], ["Ga", 0.1654, 0.1631, 0.0541], ["Ga", 0.3369, 0.5019, 0.0544], ["Ga", 0.5003, 0.8326, 0.0533], ["Ga", 0.5007, 0.3335, 0.053], ["Ga", 0.6702, 0.6686, 0.053], ["Ga", 0.8341, 0.0013, 0.0526], ["Ga", 0.6664, 0.1654, 0.0525], ["Ga", 0.831, 0.4972, 0.0546], ["Ga", 0.001, 0.8333, 0.0536], ["Ga", 0.9975, 0.3349, 0.0542], ["N", 0.0, 0.5, 0.0671], ["N", 0.1667, 0.8333, 0.0671], ["N", 0.0, 0.0, 0.0671], ["N", 0.1667, 0.3333, 0.0671], ["N", 0.3333, 0.6667, 0.0671], ["N", 0.3333, 0.1667, 0.0671], ["N", 0.5, 0.5, 0.0671], ["N", 0.6667, 0.8333, 0.0671], ["N", 0.5, 0.0, 0.0671], ["N", 0.6667, 0.3333, 0.0671], ["N", 0.8333, 0.6667, 0.0671], ["N", 0.8333, 0.1667, 0.0671], ["Ga", 0.0, 0.5, 0.1077], ["Ga", 0.1667, 0.8333, 0.1077], ["Ga", 0.0, 0.0, 0.1077], ["Ga", 0.1667, 0.3333, 0.1077], ["Ga", 0.3333, 0.6667, 0.1077], ["Ga", 0.3333, 0.1667, 0.1077], ["Ga", 0.5, 0.5, 0.1077], ["Ga", 0.6667, 0.8333, 0.1077], ["Ga", 0.5, 0.0, 0.1077], ["Ga", 0.6667, 0.3333, 0.1077], ["Ga", 0.8333, 0.6667, 0.1077], ["Ga", 0.8333, 0.1667, 0.1077], ["N", 0.1667, 0.6667, 0.121], ["N", 0.3333, 1.0, 0.121], ["N", 0.1667, 0.1667, 0.121], ["N", 0.3333, 0.5, 0.121], ["N", 0.5, 0.8333, 0.121], ["N", 0.5, 0.3333, 0.121], ["N", 0.6667, 0.6667, 0.121], ["N", 0.8333, 1.0, 0.121], ["N", 0.6667, 0.1667, 0.121], ["N", 0.8333, 0.5, 0.121], ["N", 0.0, 0.8333, 0.121], ["N", 1.0, 0.3333, 0.121], ["Ga", 0.1667, 0.6667, 0.1616], ["Ga", 0.3333, 1.0, 0.1616], ["Ga", 0.1667, 0.1667, 0.1616], ["Ga", 0.3333, 0.5, 0.1616], ["Ga", 0.5, 0.8333, 0.1616], ["Ga", 0.5, 0.3333, 0.1616], ["Ga", 0.6667, 0.6667, 0.1616], ["Ga", 0.8333, 1.0, 0.1616], ["Ga", 0.6667, 0.1667, 0.1616], ["Ga", 0.8333, 0.5, 0.1616], ["Ga", 0.0, 0.8333, 0.1616], ["Ga", 1.0, 0.3333, 0.1616], ["N", 0.0, 0.5, 0.1749], ["N", 0.1667, 0.8333, 0.1749], ["N", 0.0, 0.0, 0.1749], ["N", 0.1667, 0.3333, 0.1749], ["N", 0.3333, 0.6667, 0.1749], ["N", 0.3333, 0.1667, 0.1749], ["N", 0.5, 0.5, 0.1749], ["N", 0.6667, 0.8333, 0.1749], ["N", 0.5, 0.0, 0.1749], ["N", 0.6667, 0.3333, 0.1749], ["N", 0.8333, 0.6667, 0.1749], ["N", 0.8333, 0.1667, 0.1749], ["Ga", 0.0, 0.5, 0.2155], ["Ga", 0.1667, 0.8333, 0.2155], ["Ga", 0.0, 0.0, 0.2155], ["Ga", 0.1667, 0.3333, 0.2155], ["Ga", 0.3333, 0.6667, 0.2155], ["Ga", 0.3333, 0.1667, 0.2155], ["Ga", 0.5, 0.5, 0.2155], ["Ga", 0.6667, 0.8333, 0.2155], ["Ga", 0.5, 0.0, 0.2155], ["Ga", 0.6667, 0.3333, 0.2155], ["Ga", 0.8333, 0.6667, 0.2155], ["Ga", 0.8333, 0.1667, 0.2155], ["N", 0.1667, 0.6667, 0.2287], ["N", 0.3333, 1.0, 0.2287], ["N", 0.1667, 0.1667, 0.2287], ["N", 0.3333, 0.5, 0.2287], ["N", 0.5, 0.8333, 0.2287], ["N", 0.5, 0.3333, 0.2287], ["N", 0.6667, 0.6667, 0.2287], ["N", 0.8333, 1.0, 0.2287], ["N", 0.6667, 0.1667, 0.2287], ["N", 0.8333, 0.5, 0.2287], ["N", 0.0, 0.8333, 0.2287], ["N", 1.0, 0.3333, 0.2287], ["H", 0.3333, 1.0, 0.2499], ["H", 0.1667, 0.1667, 0.2499], ["H", 0.3333, 0.5, 0.2499], ["H", 0.5, 0.8333, 0.2499], ["H", 0.6667, 0.6667, 0.2499], ["H", 0.6667, 0.1667, 0.2499], ["H", 0.8333, 0.5, 0.2499], ["H", 0.0, 0.8333, 0.2499], ["H", 1.0, 0.3333, 0.2499], ["O", 0.4969, 0.0126, 0.6199], ["N", 0.5087, 0.402, 0.8487], ["O", 0.3246, 0.154, 0.6253], ["O", 0.3845, 0.7065, 0.6191], ["O", 0.1098, 0.8277, 0.9092], ["N", 0.39, 0.8023, 0.9103], ["Y", 0.6607, 0.5096, 0.6448], ["Y", 0.8519, 0.3913, 0.9377], ["N", 0.1231, 0.3877, 0.6197], ["Y", 0.3465, 0.8473, 0.6456], ["O", 0.6498, 0.84, 0.7295], ["N", 0.681, 0.8443, 0.9594], ["Y", 0.2699, 0.9898, 0.731], ["O", 0.3286, 0.8786, 0.789], ["N", 0.9451, 0.602, 0.9663], ["N", 0.8955, 0.6016, 0.6827], ["O", 0.9824, 0.9423, 0.9595], ["Y", 0.8438, 0.0372, 0.9354], ["O", 0.961, 0.9336, 0.813], ["Y", 0.0564, 0.4762, 0.8233], ["Y", 0.7466, 0.8186, 0.823], ["O", 0.6425, 0.4814, 0.7377], ["O", 0.1188, 0.5191, 0.7284], ["Sr", 0.1559, 0.3525, 0.9372], ["Y", 0.3788, 0.4608, 0.8201], ["Y", 0.2269, 0.6786, 0.7632], ["O", 0.5665, 0.5388, 0.9615], ["Y", 0.6885, 0.4631, 0.8221], ["O", 0.7309, 0.2295, 0.7285], ["N", 0.4017, 0.1258, 0.9089], ["Sr", 0.891, 0.8103, 0.7141], ["O", 0.3051, 0.2102, 0.9608], ["O", 0.5604, 0.2955, 0.6743], ["Y", 0.3456, 0.092, 0.8], ["O", 0.7183, 0.5153, 0.913], ["O", 0.3216, 0.2911, 0.7895], ["N", 0.7331, 0.3738, 0.6224], ["O", 0.8739, 0.2594, 0.6679], ["O", 0.5689, 0.9256, 0.6707], ["Y", 0.6688, 0.1752, 0.6446], ["Y", 0.6084, 0.9001, 0.8819], ["Sr", 0.0497, 0.1334, 0.7808], ["O", 0.7935, 0.0943, 0.6197], ["Y", 0.0172, 0.8003, 0.7837], ["O", 0.0272, 0.5922, 0.7876], ["Y", 0.1711, 0.035, 0.9294], ["O", 0.8383, 0.7752, 0.763], ["Sr", 0.8043, 0.0836, 0.7053], ["O", 0.4976, 0.6937, 0.8533], ["N", 0.9019, 0.2346, 0.9593], ["O", 0.2861, 0.6046, 0.963], ["O", 0.7888, 0.0009, 0.8524], ["O", 0.1645, 0.006, 0.7687], ["Y", 0.0049, 0.8491, 0.6453], ["Y", 0.5933, 0.5784, 0.879], ["O", 0.2155, 0.9305, 0.68], ["Y", 0.2777, 0.8901, 0.8762], ["Y", 0.7294, 0.1357, 0.8268], ["O", 0.6264, 0.9305, 0.8027], ["Y", 0.4695, 0.7388, 0.7017], ["O", 0.0866, 0.7733, 0.7384], ["Y", 0.0043, 0.1892, 0.6435], ["O", 0.1863, 0.4016, 0.8474], ["N", 0.2662, 0.0458, 0.8459], ["O", 0.2001, 0.688, 0.8524], ["O", 0.4805, 0.4781, 0.6199], ["Sr", 0.565, 0.0032, 0.7575], ["O", 0.7793, 0.6613, 0.8482], ["Y", 0.4934, 0.3525, 0.9326], ["O", 0.2645, 0.6476, 0.6729], ["Y", 0.6204, 0.6558, 0.7557], ["O", 0.0154, 0.2146, 0.736], ["N", 0.398, 0.4912, 0.9094], ["O", 0.2137, 0.3089, 0.6702], ["Y", 0.3258, 0.1802, 0.6687], ["O", 0.5011, 0.9804, 0.8551], ["Sr", 0.9796, 0.4927, 0.6421], ["O", 0.3334, 0.9032, 0.9684], ["O", 0.6976, 0.7781, 0.9068], ["O", 0.855, 0.4256, 0.8422], ["O", 0.0526, 0.1183, 0.9107], ["O", 0.6307, 0.2844, 0.959], ["Y", 0.2637, 0.5615, 0.8815], ["O", 0.5955, 0.5952, 0.7995], ["Y", 0.3307, 0.5141, 0.6432], ["Y", 0.4694, 0.1938, 0.8619], ["Y", 0.1738, 0.7012, 0.9377], ["O", 0.6905, 0.0728, 0.9126], ["O", 0.3601, 0.8322, 0.728], ["Y", 0.6934, 0.8461, 0.6459], ["O", 0.1438, 0.7878, 0.6219], ["Y", 0.4979, 0.0294, 0.9334], ["O", 0.8817, 0.943, 0.6718], ["O", 0.0202, 0.0222, 0.6206], ["O", 0.4471, 0.1409, 0.7557], ["O", 0.4002, 0.5241, 0.7319], ["N", 0.8005, 0.7165, 0.6232], ["Y", 0.7217, 0.396, 0.7064], ["O", 0.2872, 0.1994, 0.7159], ["N", 0.065, 0.5039, 0.9133], ["O", 0.9261, 0.2598, 0.803], ["O", 0.5532, 0.6525, 0.6678], ["Sr", 0.9346, 0.6066, 0.878], ["Y", 0.4093, 0.8011, 0.8223], ["Y", 0.4276, 0.3246, 0.7485], ["O", 0.5796, 0.2148, 0.8171], ["Y", 0.48, 0.6829, 0.9377], ["O", 0.2935, 0.5966, 0.7991], ["Y", 0.7805, 0.7076, 0.9418], ["Sr", 0.0647, 0.1054, 0.8574], ["Y", 0.1136, 0.6783, 0.7008], ["Y", 0.1924, 0.367, 0.7134], ["Sr", 0.9229, 0.3588, 0.7577]]}, "definitions": "The barrier for holes is the channel's valence edge less the insulator's, and that for electrons is the insulator's conduction edge less the channel's. By our own rule, the glass's valence edge passes over one filled level for every 20 anions, which in oxides usually puts it 0.2 to 0.7 eV under the highest, and with nitrogen can put it further. Its conduction edge passes over up to as many empty levels that are spread over fewer than ten atoms.", "run_times": ["r²SCAN and HSE06 on the channel's crystal (4 atoms): 11 s on 16 vCPUs (Intel Xeon).", "melt, quench and vibrations of the glass with PET-MAD, 6 runs (100 atoms): 846 to 2,064 s each on 4 vCPUs (AMD EPYC, Intel Xeon).", "r²SCAN relaxation of the glass in the DFT code, 6 runs (100 atoms): 187 to 1,008 s each on 16 vCPUs (Intel Xeon).", "levels of the glass in the DFT code, once with HSE06 and twice with dielectric-dependent PBE0, 6 runs (100 atoms): 358 to 815 s each on 16 vCPUs (Intel Xeon).", "melt and quench of the insulator on the channel with PET-MAD, 10 runs (281 atoms): 1,152 to 2,495 s each on 16 vCPUs (AMD EPYC, Intel Xeon).", "r²SCAN relaxation of the stack in the DFT code, 10 runs (371 atoms): 714 to 1,581 s each on 16 vCPUs (Intel Xeon)."]}